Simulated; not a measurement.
{"formula": "KTlBr4", "space_group": "Pnna", "property": "large polarons", "method": {"name": "r²SCAN+rVV10, by Fröhlich's model and Feynman's solution of it, from the band masses, the Born charges and the vibrations at Γ, with the response to a field in r²SCAN", "program": "dft", "known_error": "In our tests on six simple semiconductors and halides, the electrons' coupling lay within 20% of the value that follows from measurements in five (listed by Devreese, arXiv:cond-mat/0004497) and was half of it in CuCl (whose measured phonon we took from memory), and holes, edges of d or f bands and compounds of Pb, Bi or Po weren't tested."}, "notes": ["Spin–orbit coupling is left out. Where an edge is made of the levels of Tl or Br, other than s levels, it can change that carrier's mass severalfold, and the other values change with the mass.", "Masses are in electron masses, at the polar phonons' energy from each band edge, and α is the Fröhlich coupling. The model leaves out short-range forces, which can trap a carrier whatever its α.", "Here k is in the reciprocal vectors of the cell that is given.", "The remaining notes are on the crystal's structure and ground state.", "The gap of a halide in r²SCAN+rVV10 is typically 25 to 35% too narrow, by our tests.", "With spin–orbit coupling a gap in r²SCAN+rVV10 is usually too narrow, so it needn't be nearer the real one than the gap without."], "caution": "Some of these results are doubtful; see the notes after them.", "structure": {"cell": {"a": 7.927, "b": 10.193, "c": 10.382}, "sites": [["K", "4d", 0.1779, 0.25, 0.25], ["Tl", "4c", 0.25, 0, 0.676], ["Br", "8e", 0.0088, 0.5462, 0.3232], ["Br", "8e", 0.1421, 0.6968, 0.959]], "relaxed_in": "r²SCAN+rVV10", "starting_structure": "a calculated one from the Materials Project"}, "values": {"electron_frohlich_coupling": null, "electron_polaron_binding_meV": null, "electron_polaron_mass_m_e": null, "hole_frohlich_coupling": null, "hole_polaron_binding_meV": null, "hole_polaron_mass_m_e": null, "mean_longitudinal_polar_phonon_meV": null}, "ground_state": {"method": "r²SCAN+rVV10", "program": "dft", "energy_above_hull_meV_per_atom": 0, "magnetic_order": "none"}, "notes_on_the_results": {"notes": ["A polar vibration is so soft that the coupling depends on small errors in the forces. The lowest polar one lies at 28 cm⁻¹, and its kinetic energy is 72% Br and 26% Tl. Adding (2.5 meV)² to the square of each vibration's energy changes the coupling by more than our limit of 8%.", "ε∞ is 3.54 and ε₀ is 6.95, and 1/ε∞ − 1/ε₀, as a mean over directions, is 0.138. The longitudinal polar modes that screen most lie between 5 and 26 meV. One mean stands for them only roughly. Of all this, only ε∞ counts as a value.", "Electrons, at Γ: the conductivity mass is 0.42, and α uses ⟨√m⟩² = 0.42. Summed over the polar modes, α is 3.12, and with a mean phonon of 13 meV the length √(ħ/2mω) is 26.8 Å. The polaron is bound by 40.9 meV, and its mass is 0.82. None of these numbers for the electrons counts as a value, since they rest on that soft vibration.", "Holes, at Γ: the conductivity mass is 1.6, and α uses ⟨√m⟩² = 2.0, over 2 bands. Summed over the polar modes, α is 6.95, and with a mean phonon of 12 meV the length √(ħ/2mω) is 12.3 Å. The polaron is bound by 100 meV, and its mass is 190. With the band's anisotropy, the coupling is taken to add to the polaron's mass as α = 10.11 would in a round band. The bands' mixing, which is left out, would make the polaron heavier. By direction and band, the masses run from about 0.41 to 6.2 or more, so one mass stands for them only roughly. The polaron's binding and mass are unsure, since so strongly coupled a carrier may well trap itself and hop, which a large polaron's model doesn't describe. Another valley at a point near k = (0.5, 0.43, 0.5), 0.09 eV further from the gap, is left out. None of these numbers for the holes counts as a value, since they rest on that soft vibration.", "The lowest vibration at Γ, at 19 cm⁻¹, is too near zero to tell whether the crystal would distort."]}, "run_times": {"this_property": ["r²SCAN+rVV10 finite-difference Γ-point phonons with their ground state (24 atoms, 24 k-points): 2.3 min on 16 vCPUs (AMD EPYC).", "r²SCAN DFPT permittivity and Born charges with their ground state (24 atoms, 24 k-points, further k-points of its own for the field's response): 34 s on 16 vCPUs (AMD EPYC).", "r²SCAN+rVV10 single point with band energies, 4 runs (24 atoms, 3×3×3 k-mesh): from 9 s (bands at 5 k-points) to 19 s (bands at 56 k-points) on 16 vCPUs (AMD EPYC), summing to 46 s.", "Together these used 58 vCPU-minutes."]}}